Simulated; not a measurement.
{"formula": "IrHBr4", "space_group": "C2/c", "property": "relaxed structure and formation energy", "method": {"name": "r²SCAN+rVV10", "program": "dft", "known_error": "On layered crystals in our tests, it missed measured formation enthalpies by 0.08 eV per atom and volumes by 1.9% on average. Its competing phases and elements may have used any of our builds. Put on one zero, their energies agreed within 0.13 meV per atom in nine of ten, but about one magnetic run in fifty ended in another state."}, "notes": ["A learned potential took the relaxation's first steps, and DFT finished it. No distortion of lower symmetry was looked for, except any that an order of spins or orbitals brings, so the crystal may be unstable against one.", "The values with spin–orbit coupling rest on a further run, with no atom moved. All the others leave it out.", "The hull is built from a list of measured and predicted phases of these elements, in the same method. Most of those were relaxed by a learned potential and then loosely by DFT, which in a few left the potential's cell as it was.", "In our tests the cohesive energies of 22 transition metals missed by 0.4 eV per atom on average, and a compound carries its elements' errors in proportion.", "A label such as Br1 counts that element's sites, in the structure's order.", "The formation energy is relative to fcc Ir, H₂ molecules and solid Br₂.", "Our list of phases has no other structure of this formula, so none was compared.", "In our tests on compounds of Rh, Ir, Pd, Pt or Au with oxygen or a halogen, the gap in r²SCAN+rVV10 was typically 30 to 50% narrower than HSE06's, which may itself be too wide."], "structure": {"cell": {"a": 5.884, "b": 17.375, "c": 6.438, "beta": 95.07}, "sites": [["Ir", "4e", 0, 0.0517, 0.25], ["H", "4e", 0, 0.6477, 0.25], ["Br", "8f", 0.2322, 0.0492, 0.5932], ["Br", "8f", 0.2404, 0.1542, 0.1092]], "relaxed_in": "r²SCAN+rVV10", "before_relaxation": {"source": "a calculated one from the Alexandria database", "space_group": "C2/c", "cell": {"a": 6.07, "b": 17.987, "c": 6.554, "beta": 96.51}, "sites": [["Ir", "4e", 0, 0.0507, 0.25], ["H", "4e", 0, 0.6428, 0.25], ["Br", "8f", 0.2242, 0.0475, 0.5968], ["Br", "8f", 0.2382, 0.1509, 0.1183]]}}, "values": {"formation_energy_eV_per_atom": -0.291, "energy_above_hull_meV_per_atom": 56, "cohesive_energy_eV_per_atom": 2.93, "band_gap_eV": 1.93, "gap_is_direct": false, "least_direct_gap_eV": 2.04, "density_g_per_cm3": 5.2, "volume_Å3_per_atom": 27.31, "magnetic_order": "none", "formation_energy_with_spin_orbit_eV_per_atom": -0.288, "band_gap_with_spin_orbit_eV": 1.86, "least_direct_gap_with_spin_orbit_eV": 1.95, "dimensions_of_bonding": 2, "is_polar": false, "nearest_neighbours_Å": {"H–Br": 1.71, "Ir–Br": 2.49}, "neighbours": {"Ir": "6 Br at 2.49 Å [IrBr₆ octahedron, angles 85 to 94°]", "H": "2 Br at 1.71 Å (172° apart)", "Br1": "2 Ir at 2.49 Å (95° apart)", "Br2": "1 H at 1.71 Å and 1 Ir at 2.49 Å"}, "shortest_distances_of_other_pairs_Å": {"Ir–Ir": 3.69}, "lowest_mixture_of_other_formulas": [{"formula": "IrBr3", "space_group": "Fddd", "share_of_atoms": 0.667, "formation_energy_eV_per_atom": -0.388, "structure_is_by_analogy": true}, {"formula": "HBr", "space_group": "Cmc2_1", "share_of_atoms": 0.333, "formation_energy_eV_per_atom": -0.264, "structure_is_from": "the Materials Project"}], "energy_above_that_mixture_meV_per_atom": 56}, "notes_on_the_results": {"notes": ["Through its 6 Br, Ir shares edges with 2 Ir.", "The strongest bonds, judged by their lengths, form layers, and the shortest contact between those is Br–Br at 3.62 Å.", "No moments survive from a start with parallel spins.", "The band gap is indirect, from a point near k = (0.54, 0, −0.02) to the zone-boundary point k = (0, 1, 0). The least direct gap lies at a point near k = (0.34, 0, −0.3). Here k is in the reciprocal axes of the conventional cell."]}, "run_times": {"relaxation_and_ground_state": ["The learned potential PET-MAD, first guess at the structure, which DFT may not use (12 atoms): 16 s on 4 vCPUs (AMD EPYC).", "r²SCAN+rVV10 single point, 2 runs (12 atoms): 10 s (36 k-points, spin-polarised) and 14 s (24 k-points) on 4 vCPUs.", "r²SCAN+rVV10 relaxation, 2 runs (12 atoms): 10 s (108 k-points, 2 steps) and 13 s (36 k-points, 7 steps) on 16 vCPUs (Intel Xeon).", "r²SCAN+rVV10 single point with band energies, 2 runs (12 atoms, 36 k-points): 4 s (bands at 66 k-points) and 6 s (bands at 35 k-points) on 16 vCPUs.", "r²SCAN+rVV10 single point with band energies (12 atoms, 36 k-points, bands at 15 k-points): 16 s on 4 vCPUs (Intel Xeon).", "r²SCAN+rVV10+SOC single point with band energies (12 atoms, 24 k-points, bands at 12 k-points): 5 s on 16 vCPUs (AMD EPYC).", "Together these used 14 vCPU-minutes."]}}